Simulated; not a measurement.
{"fragment": "CCHCHCCCHCHC", "formula": "C8H4", "face": "Pt(111)", "about": "Part of a network of reactions for the thermal atomic layer deposition of Pt on itself. The slab was cut from the crystal at rev-vdW-DF2's lattice (a = 3.954 Å), and is 6.8 Å thick, with its lowest 50% of atoms held. In rev-vdW-DF2's tests of this slab with Cl, CO and an adatom, a finer k-mesh than the energies' moved an energy of adsorption by up to 0.02 eV (1.5%), a wider cell (where the site was the same) by 0.03 eV (1.7%), and more held layers by 0.04 eV (2.7%), where the percentages are of those energies' mean size.", "method": "Plane-wave PAW DFT. rev-vdW-DF2 made the structures and vibrations, from starts that learned potentials proposed, and r²SCAN+rVV10, optB88-vdW and RPBE are single points on those structures. optB88-vdW is close kin to rev-vdW-DF2, so their agreement shows little, and RPBE has no dispersion, so it binds large fragments too weakly. A star marks what is adsorbed. Each fragment is alone in its cell on a clean face, where a film that grows is crowded and rough. Energies are electronic, with no zero-point energy unless they say so. The slab is Pt76, with its lowest 38 atoms held, in a cell of 1.29 nm² by 25 Å, with a dipole correction. Its k-mesh is 2×2 shifted for structures and 3×3 shifted for energies, which are extrapolated from a Gaussian smearing of 0.2 eV. Each energy had a search for lower electronic states. rev-vdW-DF2's also tested for a magnet, and the other methods have spin only where it found one. Free molecules and solids were relaxed in rev-vdW-DF2 too, in cells and meshes of their own, and each method has one cutoff for them and the slab. Atoms count as bonded within 1.22 times the sum of their covalent radii plus 0.1 Å, and hollows of different stacking aren't told apart. Wavenumbers are with the slab held still, so by the reduced mass the stretch of a bond to one of its atoms is too low, by up to about half where that atom is much the lighter.", "search": "The learned potential PET-MAD relaxed 112 starts, which were made by docking it at random sites. It then tried 96 changes to the lowest. Another learned potential relaxed 144 more starts. DFT relaxed 5 of the proposed structures.", "known_errors": ["Against 9 binding energies of H, O and small molecules on Ru, Rh and Ir, derived from measurements, the mean absolute error was 0.33 eV (29% of the mean size) in rev-vdW-DF2, 0.49 (43%) in r²SCAN+rVV10, 0.33 (29%) in optB88-vdW and 0.29 (25%) in RPBE. In rev-vdW-DF2, all of them were too strong. RPBE's error is mostly that of NH₃ and two alkanes, which it binds too weakly or not at all. In rev-vdW-DF2, 7 differences between them of over 0.2 eV (0.61 on average) were 25% off, and 100% had the right sign. So rev-vdW-DF2 missed our pass mark (0.2 eV and 25%, with differences under 50% off and 85% right in sign). Trends between faces are barely tested. No measured case had a halogen, a precursor or a large ligand, or was on Mo or a compound.", "A random 75 early fragments were searched again, about three times as hard and from another seed. In rev-vdW-DF2 that found a state over 0.1 eV lower (3% of a mean formation energy) in 6 of them, by at most 0.8 eV. The larger ones among them had had about 50 to 65 starts on PET-MAD, where later ones have 112."], "first_starts_that_became_something_else_on_PET-MAD": {"cyclo[C(CHCHC)CCHCHC]*": 9, "cyclo[CCCH(CHC)CCHCH]*": 4, "cyclo[CCH(CCCHCHC)CH]*": 2, "cyclo[CCCHCHCCCHCH]*": 1, "others": 2}, "formation_energy_eV": {"reaction": "8 CH4(g) → CCHCHCCCHCHC* + 14 H2(g)", "rev-vdW-DF2": 8.86, "r²SCAN+rVV10": 9.67, "optB88-vdW": 8.96, "RPBE": 11.41, "range": "2.55 eV, 26% of their mean size (0.81 eV without RPBE)", "signs": "agree"}, "in_rev-vdW-DF2": {"bonded": "C to 3 Pt (×2); C to 1 Pt (×2)", "bonds_to_the_slab_Å": {"C1–Pt(s)": [1.97, 2.0, 2.07], "C6–Pt(s)": [2.03], "C7–Pt(s)": [2.03], "C12–Pt(s)": [1.97, 2.01, 2.07]}, "own_bonds_Å": {"C1–C2": 1.44, "C2–C4": 1.37, "C4–C6": 1.43, "C6–C7": 1.36, "C7–C8": 1.43, "C8–C10": 1.37, "C10–C12": 1.44}, "bader_charge_e": -0.29, "bader_charges_e": {"C1": -0.22, "C2": 0.01, "C4": 0.02, "C6": -0.08, "C7": -0.08, "C8": 0.02, "C10": 0.01, "C12": -0.22}, "work_function_eV": {"clean": 5.95, "with_it": 4.84}, "d_band_centre_of_the_bonded_atoms_when_clean_eV": -2.18, "largest_move_of_a_slab_atom_Å": 0.23, "wavenumbers_cm-1": "100 125 218 224 319 352 380 389 411 438 469 505 561 569 682 725 727 740 809 888 890 989 1076 1101 1112 1121 1142 1319 1357 1430 1457 1512 3064 3067 3098 3100", "poses_and_their_eV_above_it_on_the_structures_mesh": [["C to 3 Pt (×2); C to 1 Pt (×2)", 0.0], ["C to 3 Pt (×2); C to 1 Pt (×2)", 0.08], ["C to 3 Pt (×2); C to 1 Pt (×2)", 0.22], ["C to 3 Pt (×2); C to 1 Pt (×3); C to 2 Pt", 0.26], ["C to 3 Pt (×2); C to 2 Pt; C to 1 Pt", 0.29]], "structure_Å": "C1 0.00 0.00 1.23; C2 -0.10 -0.10 2.66; H3 0.32 0.68 3.30; C4 -0.79 -1.18 3.12; H5 -0.99 -1.36 4.18; C6 -1.34 -2.03 2.11; C7 -2.43 -2.84 2.12; C8 -3.40 -3.11 3.13; H9 -3.18 -2.96 4.19; C10 -4.65 -3.46 2.67; H11 -5.52 -3.62 3.31; C12 -4.77 -3.53 1.24; Pt(s) -0.74 -1.64 0.22; Pt(s) 1.61 0.09 0.10; Pt(s) -1.09 1.26 0.12; Pt(s) -2.98 -3.31 0.22; Pt(s) -5.34 -5.03 0.11; Pt(s) -5.66 -2.13 0.12"}, "run_times": ["a search for a fragment's poses with the learned potential PET-MAD (88 atoms): 870 s on 16 vCPUs (AMD EPYC).", "relaxations with a learned potential, and not DFT (88 atoms): 19 s on one shared H100.", "rev-vdW-DF2 relaxation of a slab, 6 runs (76 to 88 atoms): 85 to 1,986 s each on 16 vCPUs (AMD EPYC, Intel Xeon).", "rev-vdW-DF2 single point on a slab, with a search for lower electronic states, 3 runs (76 to 88 atoms): 26 to 493 s each on 16 vCPUs (AMD EPYC).", "r²SCAN+rVV10 single point on a slab, with a search for lower electronic states, 2 runs (76 to 88 atoms): 201 to 547 s each on 16 vCPUs (AMD EPYC, Intel Xeon).", "optB88-vdW single point on a slab, with a search for lower electronic states, 2 runs (76 to 88 atoms): 106 to 157 s each on 16 vCPUs (AMD EPYC, Intel Xeon).", "RPBE single point on a slab, with a search for lower electronic states, 2 runs (76 to 88 atoms): 77 to 88 s each on 16 vCPUs (AMD EPYC, Intel Xeon).", "rev-vdW-DF2 force constants of an adsorbate by finite differences in the DFT code, 2 runs (88 atoms): 877 to 1,778 s each on 16 vCPUs (AMD EPYC, Intel Xeon)."]}